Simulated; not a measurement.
{"formula": "V4Fe3Ru", "space_group": "P4/mmm", "property": "optical response and colour of a metal", "method": {"name": "r²SCAN", "program": "dft", "known_error": "In our tests on 21 metals, its reflectance near 633 nm missed the measured one by 4 percentage points in the median, but by 19 to 28 in copper, TiN and AuAl₂, and in an earlier test by 38 in VN."}, "notes": ["The spectrum is that of independent particles, without local fields or spin–orbit coupling. The free electrons' damping isn't calculated, but taken as 0.1 eV. The transitions between bands are smeared by 0.1 eV, and their lifetimes, which would smooth peaks and dips, are left out.", "A reflectance is a flat surface's at normal incidence, and the colour is that of its mirror reflection in daylight. They and ε are means over polarisations. The film is free-standing and has that mean ε, and the sunlight is AM1.5G. The sphere is far smaller than the wavelength, and a value for a range is a mean over photon energy. The dip is the lowest clear local minimum from 390 to 750 nm, and its place is only rough.", "These are the figures of the magnetic order that is given, and can change much with that order. The plasma energy and colour can be far off if the moments are false.", "The lowest plasmon is taken as the first energy at which ε₁ rises through zero with an ε₂ under 2, or under 5 if that zero is sharp. The strongest peak of energy loss can lie far higher. Over 8 eV ε₁ often grazes zero, so the plasmon can be many eV wide, and another zero could have counted. Its energy hasn't been tested against measurement.", "The remaining notes are on the crystal's structure and ground state.", "r²SCAN puts the magnetic metals Cr, Fe and Co too low in energy beside many of their compounds, so one that has been made can seem unstable, most of all where that element is among its competing phases.", "r²SCAN can give a metal moments that are too large, or that the real one lacks, and can choose the wrong order."], "structure": {"cell": {"a": 4.154, "c": 5.868}, "sites": [["V", "4i", 0, 0.5, 0.2461], ["Fe", "1a", 0, 0, 0], ["Fe", "1b", 0, 0, 0.5], ["Fe", "1c", 0.5, 0.5, 0], ["Ru", "1d", 0.5, 0.5, 0.5]], "relaxed_in": "r²SCAN", "starting_structure": "a calculated one from the Alexandria database"}, "values": {"unscreened_plasma_energy_of_free_electrons_eV": 4.19, "polarisation_of_plasmon_and_onset": "none, as they are those of the mean ε", "lowest_plasmon_eV": 12.91, "interband_onset_eV": null, "reflectance_percent": {"450 nm": 54, "550 nm": 52, "633 nm": 51, "650 nm": 51}, "permittivity_at_633_nm": {"ε1": 5.7, "ε2": 21}, "dip_in_reflectance": {"wavelength_nm": 630, "reflectance_percent": 51}, "interband_ε2": {"0.5 eV": 84, "0.75 eV": 51, "1 eV": 36, "1.25 eV": 31, "1.5 eV": 27, "2 eV": 21, "3 eV": 27, "5 eV": 11}, "colour_CIELAB": {"L*": 77, "a*": 0, "b*": -2, "C*": 2}, "sunlight_absorbed_by_an_opaque_piece_percent": 39, "daylight_through_a_10_nm_film_percent": 19, "width_of_hyperbolic_range_eV": 0.0, "absorption_of_a_small_sphere_in_water_um2_per_um3": {"400 to 700 nm": 9.4, "700 to 1350 nm": 5.0}, "mean_interband_ε2_from_800_to_2500_nm": 41}, "ground_state": {"method": "r²SCAN", "program": "dft", "energy_above_hull_meV_per_atom": 117, "magnetic_order": "ferrimagnetic"}, "notes_on_the_results": {"notes": ["The free electrons' plasma energy is 4.19 eV (4.1 across c and 4.3 along c). The mean ε₁ first rises through zero at 1.73 eV, but with an ε₂ of 22 that is too damped to count as a plasmon. The lowest zero that is sharp, or has little loss, is the plasmon at 12.91 eV.", "Up to 8 eV, the mean ε₂ of the transitions between bands has local peaks of 30 at 3.3 eV and 4.5 at 7.2 eV. It is already over 1 at 0.3 eV, the lowest energy that is looked at, so no onset is given. A clear window, in which it stays under 1 just above the plasmon, is looked for only where the plasmon lies under 5 eV.", "The absorption of a small sphere of it in water has no strong, clear peak between 0.5 and 5 eV, but rises to 41 μm² per μm³ by 5 eV. The sphere's plasmon needs ε₁ near −3.5 and a small ε₂."]}, "run_times": {"this_property": ["r²SCAN single point with independent-particle optics (8 atoms, 864 k-points, 134 bands, k·p interpolation between the k-points, spin-polarised): 2.8 min on 4 vCPUs (Intel Xeon)."]}}